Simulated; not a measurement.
{"formula": "Nb3Al", "space_group": "Pm-3n", "property": "surface energy and work function", "of": {"face": "(1 0 0)", "terminations": ["Nb, with Nb2Al at 1.30 Å beneath it as cut", "Nb2Al, with Nb at 1.30 Å beneath it as cut"]}, "method": {"name": "r²SCAN on a slab", "program": "dft", "known_error": "In our r²SCAN tests, work functions were 0.2 eV too low on average and up to 0.7 (37 faces of 16 crystals), and five elements' mean surface energies within 21% of measurement; compounds' are untested."}, "notes": ["The surface stress is rough: in our test on one face of a metal, it went from 0.8 to 1.9 N/m with the mesh and the thickness.", "The cut breaks 33.5 Nb–Nb (2.59 to 3.17 Å) and 22.3 Nb–Al (2.90 Å) bonds per nm², for the two new faces together.", "The slab's two sides differ, so its energy and stress are their means, and any pair of numbers is in the order of the terminations.", "The slab is bare and stoichiometric. A learned potential (PET-OMat) chose its cut and starting positions, from which r²SCAN relaxed it, with its middle held. A reconstruction may have been missed, and no other thickness was tried."], "structure": {"cell": {"a": 5.184}, "sites": [["Nb", "6c", 0.25, 0, 0.5], ["Al", "2a", 0, 0, 0]], "relaxed_in": "r²SCAN", "starting_structure": "a calculated one from the Materials Project", "slab": {"atoms": 24, "thickness_A": 15.6, "surface_cell": {"a": 5.18, "b": 5.18, "gamma": 90.0}}}, "values": {"mean_surface_energy_J_per_m2": 2.24, "work_function_eV": [3.69, 4.16], "mean_tensile_surface_stress_averaged_over_directions_N_per_m": 2.2, "outer_atoms_move_out_from_slab_middle_A": [{"Nb": -0.1}, {"Nb": -0.17, "Al": -0.05}]}, "ground_state": {"method": "r²SCAN", "program": "dft", "energy_above_hull_meV_per_atom": 37, "magnetic_order": "none"}, "notes_on_the_results": {"notes": ["Another cut of this face gives 2.23 J/m², as the mean of its two sides.", "Another cut of this face gives 2.22 J/m²."]}, "run_times": {"this_property": ["The learned potential PET-OMat, first guess at the structure, which DFT may not use (8 atoms): 9 s on 4 vCPUs (AMD EPYC).", "The learned potential PET-OMat, screening and relaxations of candidate slabs, 4 runs (at most 112 atoms): from 45 s (1 face) to 2.3 min (8 faces) on 16 vCPUs (AMD EPYC), summing to 4.7 min.", "r²SCAN relaxation in a fixed cell, 7 runs (cell with vacuum): from 67 s (32 atoms, 25 k-points, 4 steps) to 12 min (64 atoms, 15 k-points, 7 steps) on 16 vCPUs, summing to 40 min.", "r²SCAN single point, 11 runs: from 11 s (16 atoms, 832 k-points) to 4.5 min (64 atoms, 40 k-points, cell with vacuum) on 16 vCPUs, summing to 14 min.", "r²SCAN single point, 3 runs (8 atoms): from 15 s (1,573 k-points) to 42 s (1,584 k-points) on 4 vCPUs (AMD EPYC), summing to 97 s.", "Together these used 16 vCPU-hours.", "These runs were for 7 cuts of its faces together."]}}